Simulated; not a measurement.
{"material": "amorphous Si₇₇Y₁₈Ca₅ oxynitride with 43% N", "nominal_atomic_percent": {"Ca": 1.98, "N": 26.01, "O": 34.48, "Si": 30.42, "Y": 7.11}, "how_its_cells_were_made": "The learned potential PET-MAD-S 1.6 cooled 6 melts of about 99 atoms (starting temperature 3600 to 4300 K) at 79 to 95 K/ps, with its pressure corrected to DFT's, to 45% of their starting temperature, and then to 300 K in a few ps. VASP, in r²SCAN+rVV10 without spin, then relaxed each glass's atoms and volume at 0 K. Springs kept the hot anions from pairing. So fast a quench leaves more disorder than a real glass has, and the composition may really crystallise or unmix.", "cell": "Number 3 of 6. One cell's values scatter about the glass's.", "atoms_in_the_cell": {"Ca": 2, "N": 25, "O": 33, "Si": 29, "Y": 7}, "structure": {"method": "A learned potential's quench, last relaxed in r²SCAN+rVV10 by our DFT code.", "cubic_cell_side_angstrom": 10.747, "positions_angstrom": {"Ca": [[3.96, 0.2, 1.87], [3.64, 5.7, 5.87]], "N": [[5.3, 9.51, 4.68], [5.41, 7.93, 2.36], [0.23, 1.94, 3.78], [4.53, 8.89, 8.7], [1.6, 3.26, 1.66], [2.98, 9.12, 6.25], [4.76, 0.45, 10.41], [1.29, 2.02, 6.7], [3.49, 0.68, 7.86], [4.8, 5.2, 8.15], [7.85, 1.41, 4.72], [3.44, 3.25, 6.88], [7.68, 4.22, 4.16], [6.35, 3.19, 6.64], [4.31, 2.65, 1.72], [5.43, 6.46, 10.58], [7.02, 4.82, 1.52], [3.43, 8.51, 0.56], [6.4, 0.01, 2.42], [8.61, 8.51, 9.04], [9.14, 0.1, 2.48], [9.33, 0.27, 10.34], [7.26, 8.57, 6.77], [2.71, 6.61, 9.45], [1.07, 4.62, 8.3]], "O": [[10.72, 10.26, 4.63], [10.69, 6.96, 9.46], [6.16, 8.94, 0.05], [2.88, 2.8, 3.96], [3.54, 4.48, 10.68], [6.91, 10.68, 9.02], [9.4, 3.6, 6.12], [7.95, 2.68, 10.06], [2.07, 9.24, 8.84], [1.04, 4.52, 3.87], [0.8, 7.24, 3.42], [7.3, 8.29, 4.01], [9.55, 2.04, 8.26], [9.68, 4.17, 1.97], [9.11, 10.38, 7.52], [9.74, 5.91, 4.67], [5.05, 2.64, 9.01], [0.71, 5.21, 0.2], [4.41, 4.88, 3.67], [0.67, 10.52, 1.82], [10.08, 8.03, 6.65], [5.59, 6.91, 5.57], [2.81, 9.56, 3.54], [7.72, 2.33, 2.17], [10.5, 2.72, 10.66], [8.37, 6.85, 0.41], [1.53, 6.34, 5.63], [5.48, 2.53, 4.11], [7.48, 5.32, 9.38], [10.15, 8.7, 0.64], [3.47, 0.75, 5.21], [2.72, 2.11, 10.21], [7.95, 5.61, 6.63]], "Si": [[3.02, 3.16, 0.72], [6.81, 2.74, 5.04], [3.93, 1.43, 9.33], [1.39, 3.03, 3.36], [7.71, 0.88, 3.11], [6.15, 9.24, 3.16], [8.82, 8.72, 7.26], [3.68, 9.89, 4.92], [1.13, 5.81, 9.46], [9.45, 7.66, 10.24], [10.65, 0.41, 3.29], [3.28, 9.73, 7.77], [1.74, 3.45, 7.43], [7.1, 5.8, 0.14], [3.1, 8.26, 9.66], [5.58, 9.93, 9.66], [5.07, 7.92, 0.75], [8.73, 4.89, 5.39], [9.38, 1.94, 9.85], [9.87, 10.29, 1.05], [0.19, 3.88, 0.95], [6.36, 8.38, 5.41], [2.93, 1.6, 6.48], [4.29, 3.28, 3.32], [5.0, 3.58, 7.6], [0.59, 5.93, 4.39], [4.14, 5.6, 9.69], [8.47, 10.22, 9.06], [8.13, 3.92, 2.45]], "Y": [[8.16, 3.77, 8.0], [9.91, 1.43, 6.03], [1.66, 8.47, 1.96], [6.24, 2.11, 0.5], [6.5, 6.78, 7.92], [6.18, 6.09, 3.41], [0.97, 8.51, 5.49]]}}, "density": {"method": "The volume that VASP's r²SCAN+rVV10 gave after the learned potential's quench.", "known_error": "It was 4% from the measured density (root mean square) in 45 oxide glasses and dense films.", "g_per_cm3": 3.2}, "thermal_conductivity": {"method": "Calculated by the harmonic theory of Allen and Feldman, in r²SCAN+rVV10 without spin, by our plane-wave PAW DFT code. That relaxed the cell's atoms again at its volume, to 0.003 eV/Å, and found its force constants by perturbation theory, at 500 eV and Γ. They were interpolated to 4×4×4 wavevectors, with the long-ranged forces of the Born charges. A mode's diffusivity sums its couplings to the others by the heat flux, and we gave that sum's delta function a Gaussian's standard deviation of 1.6 meV, which is four spacings of the lower half of the modes. The modes have Bose–Einstein statistics, and the structure is frozen at every temperature. Anharmonicity, the long free paths of sound waves, any electrons' heat and a film's interfaces are left out.", "known_error": "It usually reads low, and it failed its check on films. For about 55 bulk oxide glasses at room temperature, it gave a median 0.8 of the measured value, and 0.65 to 1.1 for eight in ten. About a quarter of those were measured as diffusivities, which we multiplied by our own heat capacities. For 19 oxide and nitride films the median was 0.8 too, but that range was 0.5 to 1.6, and it predicted the changes between one laboratory's films no better than assuming none. In–Zn and In–Ga–Zn oxides read 0.45 to 0.75, and no oxide of Hf or Zr could be checked. Other temperatures are nearly unchecked, and the cold values can be much lower still, as Si₃N₄'s was at 100 K.", "at_300_k_w_per_m_k": 0.892, "along_x_y_and_z_at_300_k_w_per_m_k": [0.762, 1.0, 0.912], "by_temperature_w_per_m_k": {"100 K": 0.407, "150 K": 0.589, "200 K": 0.721, "250 K": 0.818, "300 K": 0.892, "400 K": 0.992, "500 K": 1.05, "600 K": 1.09}}, "dielectric_response": {"method": "Perturbation theory in r²SCAN+rVV10 by our DFT code, on a shifted 2×2×2 mesh, with the ions' part from the harmonic modes at Γ. One soft mode can dominate that part in a cell.", "known_error": "These weren't themselves checked against measurements. In 356 oxide cells both constants were a median 2% above those of a method in VASP, whose static constant erred by about 25% against measured oxides. That one was 1.6 to 1.8 times too high for five of nine films with much La or Zr, and only 0.4 to 0.6 of the four highest measured constants, those of Nb₂O₅, SrTa₂O₆, LaLuO₃ and a bismuth borate.", "electronic_dielectric_constant": 3.3, "static_dielectric_constant": 8.66, "mean_born_charges_e": {"Ca": 2.41, "N": -2.31, "O": -1.97, "Si": 3.18, "Y": 3.64}}, "run_times": ["r²SCAN+rVV10 relaxation, perturbation theory with a field and Allen–Feldman sums in our DFT code (96 atoms): 383 s on 16 vCPUs (AMD EPYC)."]}